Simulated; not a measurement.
{"formula": "Ga2Se3", "space_group": "I4_1md", "property": "infrared spectrum", "method": {"name": "r²SCAN+rVV10, from the harmonic vibrations at Γ and the Born charges, with the response to a field in r²SCAN", "program": "dft", "known_error": "In our tests of r²SCAN on 200 measured infrared and Raman lines of 41 crystals, half of the frequencies were within 1.6% and nine in ten within 7%, soft ones worst, but no intensity was compared with a measurement."}, "notes": ["By symmetry, the optical modes are 5B1 + 2B2, seen in Raman spectra alone; 4A1 + 7E, seen in both Raman and infrared spectra; and 2A2, seen in neither.", "Only a few kinds of bond are examined in naming a mode's motion, so it may also stretch others.", "The lines are at their harmonic, transverse frequencies. Stability away from Γ wasn't calculated. Intensities are areas, averaged over directions and for a mole of the formula as it's written. A relative one has the largest as 100, and is null where symmetry forbids the line. Brackets give the direction of the field that is absorbed. Only the main shares of the kinetic energy are given.", "The remaining notes are on the crystal's structure and ground state.", "The gap in r²SCAN+rVV10 is typically 20 to 30% too narrow, by our tests."], "caution": "The crystal's structure or ground state is in some doubt; see the notes after the results.", "structure": {"cell": {"a": 7.072, "c": 10.95}, "sites": [["Ga", "8b", 0, 0.2328, 0], ["Se", "4a", 0, 0, 0.6212], ["Se", "8b", 0, 0.2454, 0.22]], "relaxed_in": "r²SCAN+rVV10", "starting_structure": "a calculated one from the Open Quantum Materials Database"}, "values": {"infrared_active_lines": 11, "strongest_line_cm-1": 214, "its_intensity_km_per_mol": 271, "total_intensity_km_per_mol": 864, "highest_polar_longitudinal_frequency_cm-1": 315, "lines": [{"frequency_cm-1": 51, "symmetry": "E (⊥ c)", "relative_intensity": 2, "raman_active": true, "kinetic_energy": "Se 92%"}, {"frequency_cm-1": 53, "symmetry": "B2", "relative_intensity": null, "raman_active": true, "kinetic_energy": "Se 55%, Ga 45%"}, {"frequency_cm-1": 65, "symmetry": "E (⊥ c)", "relative_intensity": 1, "raman_active": true, "kinetic_energy": "Se 51%, Ga 49%"}, {"frequency_cm-1": 81, "symmetry": "B1", "relative_intensity": null, "raman_active": true, "kinetic_energy": "Se 69%, Ga 31%"}, {"frequency_cm-1": 85, "symmetry": "E (⊥ c)", "relative_intensity": 0, "raman_active": true, "kinetic_energy": "Se 69%, Ga 31%"}, {"frequency_cm-1": 95, "symmetry": "A2", "relative_intensity": null, "raman_active": false, "kinetic_energy": "Ga 57%, Se 43%"}, {"frequency_cm-1": 127, "symmetry": "A1 (∥ c)", "relative_intensity": 7, "raman_active": true, "kinetic_energy": "Se 59%, Ga 41%"}, {"frequency_cm-1": 168, "symmetry": "B1", "relative_intensity": null, "raman_active": true, "kinetic_energy": "Se 77%, Ga 23%"}, {"frequency_cm-1": 184, "symmetry": "B2", "relative_intensity": null, "raman_active": true, "kinetic_energy": "Ga 55%, Se 45%", "motion": "stretches Ga–Se"}, {"frequency_cm-1": 186, "symmetry": "A1 (∥ c)", "relative_intensity": 3, "raman_active": true, "kinetic_energy": "Se 94%"}, {"frequency_cm-1": 187, "symmetry": "E (⊥ c)", "relative_intensity": 55, "raman_active": true, "kinetic_energy": "Se 75%, Ga 25%"}, {"frequency_cm-1": 188, "symmetry": "A2", "relative_intensity": null, "raman_active": false, "kinetic_energy": "Se 57%, Ga 43%", "motion": "stretches Ga–Se"}, {"frequency_cm-1": 213, "symmetry": "B1", "relative_intensity": null, "raman_active": true, "kinetic_energy": "Se 90%"}, {"frequency_cm-1": 214, "symmetry": "E (⊥ c)", "relative_intensity": 100, "raman_active": true, "kinetic_energy": "Se 67%, Ga 33%", "motion": "stretches Ga–Se"}, {"frequency_cm-1": 230, "symmetry": "A1 (∥ c)", "relative_intensity": 63, "raman_active": true, "kinetic_energy": "Se 59%, Ga 41%", "motion": "stretches Ga–Se"}, {"frequency_cm-1": 240, "symmetry": "E (⊥ c)", "relative_intensity": 0, "raman_active": true, "kinetic_energy": "Ga 56%, Se 44%", "motion": "stretches Ga–Se"}, {"frequency_cm-1": 255, "symmetry": "B1", "relative_intensity": null, "raman_active": true, "kinetic_energy": "Ga 75%, Se 25%", "motion": "stretches Ga–Se"}, {"frequency_cm-1": 277, "symmetry": "E (⊥ c)", "relative_intensity": 68, "raman_active": true, "kinetic_energy": "Ga 61%, Se 39%", "motion": "stretches Ga–Se"}, {"frequency_cm-1": 290, "symmetry": "B1", "relative_intensity": null, "raman_active": true, "kinetic_energy": "Ga 61%, Se 39%", "motion": "stretches Ga–Se"}, {"frequency_cm-1": 307, "symmetry": "A1 (∥ c)", "relative_intensity": 18, "raman_active": true, "kinetic_energy": "Ga 74%, Se 26%", "motion": "stretches Ga–Se"}]}, "ground_state": {"method": "r²SCAN+rVV10", "program": "dft", "energy_above_hull_meV_per_atom": 27, "magnetic_order": "none"}, "notes_on_the_results": {"notes": ["The Born charges, as means over directions and each element's atoms, are 2.38 for Ga and −1.58 for Se. A line's dipole needn't follow from the mean Born charges, since their principal values run from 1.56 to 3.53 for Ga and from −2.67 to −0.63 for Se.", "The remaining notes are on the crystal's structure and ground state.", "The crystal lies 27 meV per atom above another structure of this formula, a measured one (COD 2020137) in space group Cc."]}, "run_times": {"this_property": ["r²SCAN+rVV10 finite-difference Γ-point phonons with their ground state (10 atoms, 75 k-points): 52 s on 16 vCPUs (AMD EPYC).", "r²SCAN DFPT permittivity and Born charges with their ground state (10 atoms, 75 k-points, further k-points of its own for the field's response): 41 s on 16 vCPUs (AMD EPYC).", "Together these used 25 vCPU-minutes."]}}